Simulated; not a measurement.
{"formula": "Cs2PtAs", "space_group": "Amm2", "property": "magnetic ground state among collinear orders", "method": {"name": "r²SCAN+rVV10", "program": "dft", "known_error": "On metals with no moment on V to Ni or in an f shell in our tests, it told rightly whether a magnet has a net moment or is an antiferromagnet in 4 of 7, gave moments to 7 of 18 that have no magnetic order, and made weak magnets' moments several times too large. Its competing phases and elements may have used any of our builds. Put on one zero, their energies agreed within 0.13 meV per atom in nine of ten, but about one magnetic run in fifty ended in another state."}, "notes": ["The moments are spins alone, and a site's is that within a sphere whose radius is about 0.4 of its atom's shortest bond.", "A label such as As1 counts that element's sites, in the structure's order.", "The values with spin–orbit coupling rest on a further run, with no atom moved and the spins started along c. All the others leave it out.", "r²SCAN+rVV10 can give a metal moments that are too large, or that the real one lacks, and can choose the wrong order."], "caution": "Some of these results are doubtful; see the notes after them.", "structure": {"cell": {"a": 6.839, "b": 11.008, "c": 7.462}, "sites": [["Cs", "4d", 0, 0.1678, 0], ["Cs", "4e", 0.5, 0.1753, 0.3337], ["Pt", "4c", 0.292, 0, 0.6697], ["As", "2a", 0, 0, 0.4988], ["As", "2b", 0.5, 0, 0.9288]], "relaxed_in": "r²SCAN+rVV10", "starting_structure": "a calculated one from the Alexandria database"}, "values": {"magnetic_order": "antiferromagnetic", "kind_of_order_is_decided_in_this_method": true, "net_moment_μB_per_formula_unit": 0.0, "site_moments_μB": {"Pt": [0.21, -0.21], "As1": [0.13, -0.13], "As2": [0.1, -0.1]}, "with_spin_orbit": {"sizes_of_spin_moments_μB": {"Pt": 0.2}}, "without_it_on_the_same_k_points": {"sizes_of_spin_moments_μB": {"Pt": 0.22}}, "list_of_orders": [{"order": "the ground state's order (spins opposed in none of the Pt–Pt pairs at 2.87 Å and all at 6.64 Å)", "energy_meV_per_magnetic_atom": -4.6}, {"order": "spins opposed in none of the Pt–Pt pairs at 2.87 Å and 3/4 at 6.64 Å", "energy_meV_per_magnetic_atom": -1.4}, {"order": "spins opposed in none of the Pt–Pt pairs at 2.87 Å and half at 6.64 Å", "energy_meV_per_magnetic_atom": -0.2}, {"order": "parallel spins", "energy_meV_per_magnetic_atom": 0}, {"order": "spins opposed in all of the Pt–Pt pairs at 2.87 Å and all at 6.64 Å", "energy_meV_per_magnetic_atom": 7.9}]}, "ground_state": {"method": "r²SCAN+rVV10", "program": "dft", "energy_above_hull_meV_per_atom": 0}, "notes_on_the_results": {"notes": ["By their coarse meshes of k-points, the list's energies can be several meV off.", "Spins are parallel out to 3.99 Å, and opposed in all of the Pt–Pt pairs at 6.65 Å and in none at 6.84 Å. The spins form alternating (010) layers, 5.5 Å apart.", "This is the lowest state found from 19 collinear starts. The list's distances and energies, per Pt, are from rougher runs with fewer k-points, on the structure relaxed from parallel spins. With the two compared states relaxed and with the full k-points, this state lies 5.5 meV per Pt below parallel spins. The list leaves out the state without moments, which lies at +28.", "Spin–orbit coupling takes the ground state's density of states at the Fermi level from 0.31 to 0.38 per eV per atom."]}}